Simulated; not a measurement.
{"subject": "A step of wet etching: the Si–Cl bond of Si(SiH₃)₃–Cl, attacked in water by F⁻, with 2 further water molecules", "context": "The cluster is a free molecule that stands for one site of silicon after a halogen's etch, with no lattice to hold it. The etchant is met in ammonium fluoride and buffered HF. Clusters and etchants are crossed systematically, so this needn't be a workable etch, and one step's rate isn't a film's etch rate.", "cluster_smiles": "[SiH3][Si:1]([SiH3])([SiH3])[Cl:2]", "etchant_smiles": "[F-:3]", "numbered_atoms": "1 is the centre, 2 leaves it, and 3 or an atom like it attacks. Protons on N, O, S and halogens are free to move, so the names are of the starting forms.", "total_charge": -1, "method": {"search": "A learned potential (OrbMol-v2), with a correction for the solvent that we fitted to DFT, searched at random for the complexes, intermediates and saddles, with protons passing directly or by way of the other molecules. It kept only paths on which the named etchant breaks the named bond, though a water may bind the centre too, and which leave the cluster's other bonds whole. So an attack by another of the molecules, on another bond or on a capping group may be faster. Most of that search ran on a quicker network that we taught to copy the potential, which then refined the lowest. All structures are closed shells, so no path by way of radicals, or of the solid's own electrons and holes, was searched.", "structures_and_vibrations": "B3LYP-D4 in PySCF, in a C-PCM continuum of water with SMD's radii (but at least 2 Å for metals), then converged the lowest candidates, followed each saddle downhill to both its ends by relaxations in short steps, and gave the vibrations, by differences of its forces. Its basis is def2-SVP on H to F, and def2-TZVP on heavier atoms without the main groups' f functions, with diffuse functions on N, chalcogens and halogens. Every structure, vibration and energy here is from DFT or beyond. ", "energies": "Final energies are single points by PySCF, in the def2-TZVPD basis with density fitting, in SMD's continuum of water at 25 °C, with SMD18's radii for Br and I and at least 2 Å for each metal. Elements past Kr have def2's scalar-relativistic core potentials, and there is no other relativity, no spin–orbit coupling and no counterpoise correction. The second continuum is C-PCM, with 1.2 times the van der Waals radii (1.32 Å for H, and at least 2.4 Å for metals) and no surface tensions. The values in a vacuum are on the same structures. There most ions with two or more negative charges don't bind their last electrons, which only the basis holds in. CCSD(T) is a composite estimate of its basis limit in a vacuum, with ωB97M-V's solvation energy added: Hartree–Fock in quadruple zeta, MP2's correlation extrapolated from triple and quadruple zeta (both by PySCF), and Psi4's DLPNO-CCSD(T) less its local MP2 in triple zeta, with its normal cut-offs, but for a tight one on pairs and looser ones on triples. The bases are jun-cc-pV(n+d)Z for H, B to F and Al to Cl, cc-pwCVnZ for the d block, and aug-cc-pwCVnZ less its highest diffuse shell for the heavier p block, with core potentials from Cu on. The d block's outer cores and the heavier p block's d shells are correlated, and other cores are frozen. On 14 small reactions of ours, the local approximation was 0.014 eV (0.6% of their mean size) from canonical CCSD(T) on average, and at most 0.04 eV (3%), and bound every complex a little too weakly.", "charges_and_bond_orders": "Charges, Wiberg's bond orders (both in intrinsic atomic orbitals) and frontier levels are ωB97M-V's in SMD. Atoms are numbered by their lines in that point's own structure, and angles are in degrees.", "free_energies": "A free energy adds to each method's energy the zero-point and thermal terms of a rigid rotor and harmonic oscillator, with Grimme's free-rotor entropy for soft modes, at 1 mol/L. Each state is the lowest arrangement that was found for it, with no symmetry number or entropy of conformers, so values are for one bond. Changes of conformer and of hydrogen bonds, the moves of protons away from an intermediate's centre or within the reactants' and products' complexes, and a metal's uptake of water are all taken to be fast.", "barriers_and_rates": "The barrier is the largest rise in free energy along the path, from the separate reactants, their complex, or any intermediate that is reached before that rise's top. B3LYP-D4, with estimated thermal terms, judges which minima off the path are so reached. But where such a minimum seemed deep enough to raise the barrier, and its way in lay within about 30 kJ/mol of that top, ωB97M-V at 25 °C settles it for all methods. Every method's barrier is along the path that is lowest by ωB97M-V, which needn't be its own lowest. Rates are Eyring's, with no tunnelling or recrossing. The continuum is that of pure water at 25 °C at every temperature, which is a rough stand-in for a hot or concentrated bath, and its own entropy is counted in the energy. Bringing molecules together costs a gas's entropy here, so a barrier from the separate reactants probably grows too fast with temperature, by roughly 15 kJ/mol in 100 K, and these rates give no reliable activation energy."}, "known_errors": "These calculations missed their check against measurements, in every method. On 31 measured rates of molecules in water, ωB97M-V's barriers are 13 kJ/mol (17%) off on average, which is over a hundredfold in rate. It orders 49 of 53 clearly different pairs of molecules' rates rightly, but its differences are about as far off as the measured ones are large. Against 19 etch rates of Si, Ge and their compounds, each taken as one site's barrier, it's 27 kJ/mol (30%) off, and orders only 16 of 21 clear pairs rightly, so it doesn't predict selectivities. Its 22 activation energies are 30 kJ/mol (51%) too low on average. No molecule tested an oxidation, fluoride's attack on Si, or any bond of Si or Ge but Si–O, and nothing tested HfO₂, ZrO₂, a low-k film or any III–V compound but AlN. In our own tests, three new searches in place of the one, with an earlier and less thorough way of following them up, moved 102 barriers by 4 kJ/mol (6%) on average, 13 of them by over 10, and by at most 26. Converging and vibrating the structures again in a triple-zeta basis on every atom moved 21 smaller cases' barriers by 1.2 kJ/mol (1.4%) on average, and by at most 4. The forces leave out the grid's response. Adding it, on a finer grid, moved 34 structures' free energies by 0.3 kJ/mol on average (0.4% of a typical barrier), and by at most 3.", "separate_reactants": {"about": "The zero of every level is the cluster alone at 1 mol/L, and the etchant together with its waters at 1 mol/L, each in the continuum.", "cluster": {"centre": "Si2", "centre's_charge": 0.22, "centre's_neighbours": [{"atoms": "Si2–Cl5", "group": "Cl, which leaves", "length_ang": 2.128, "bond_order": 0.82, "charge": -0.38, "hydrogen_bonds_accepted": 0}, {"atoms": "Si2–Si1", "group": "SiH₃", "length_ang": 2.348, "bond_order": 0.97, "charge": 0.42, "angle_from_the_leaving_atom": 107}, {"atoms": "Si2–Si3", "group": "SiH₃", "length_ang": 2.348, "bond_order": 0.97, "charge": 0.41, "angle_from_the_leaving_atom": 106}, {"atoms": "Si2–Si4", "group": "SiH₃", "length_ang": 2.348, "bond_order": 0.97, "charge": 0.42, "angle_from_the_leaving_atom": 107}], "highest_filled_eV": -9.617, "lowest_empty_eV": 0.582}, "etchant_with_its_waters": {"molecules": "F⁻ + 2 H₂O", "highest_filled_eV": -10.877, "imaginary_modes_counted_as_real_per_cm": ["32i"]}}, "mechanism": "associative: the centre takes a new group, and the bond breaks afterwards", "lowest_path_found": [{"point": "the reactants' complex", "molecules": "Si₄H₉Cl + F⁻ + 2 H₂O", "free_energy_at_25_C_kJ_per_mol": {"ωB97M-V": 25.1, "PBE0-D3(BJ)": 31.2, "r²SCAN-D4": 27.7, "LC-ωPBE-D3(BJ)": 30.4, "CCSD(T)": 33.2, "ωB97M-V in C-PCM": 22.6}, "energy_without_thermal_terms_by_ωB97M-V_kJ_per_mol": -32.1, "centre": "Si2", "centre's_charge": 0.25, "centre's_neighbours": [{"atoms": "Si2–Cl5", "group": "Cl, which leaves", "length_ang": 2.2, "bond_order": 0.7, "charge": -0.46, "hydrogen_bonds_accepted": 0}, {"atoms": "Si2–Si1", "group": "SiH₃", "length_ang": 2.341, "bond_order": 0.97, "charge": 0.43, "angle_from_the_leaving_atom": 102}, {"atoms": "Si2–Si3", "group": "SiH₃", "length_ang": 2.343, "bond_order": 0.97, "charge": 0.43, "angle_from_the_leaving_atom": 103}, {"atoms": "Si2–Si4", "group": "SiH₃", "length_ang": 2.344, "bond_order": 0.98, "charge": 0.42, "angle_from_the_leaving_atom": 98}], "imaginary_modes_counted_as_real_per_cm": ["72i"]}, {"point": "held point 1", "what": "No lower saddle was found for this part, in which Si2–F6 forms. In its place this is the structure relaxed with Si2–F6 held apart, from which DFT falls to the bonded side when it's let go.", "force_left_on_that_bond_eV_per_ang": 0.13, "free_energy_at_25_C_kJ_per_mol": {"ωB97M-V": 23.0, "PBE0-D3(BJ)": 28.2, "r²SCAN-D4": 23.6, "LC-ωPBE-D3(BJ)": 28.1, "CCSD(T)": 27.4, "ωB97M-V in C-PCM": 28.5}, "energy_without_thermal_terms_by_ωB97M-V_kJ_per_mol": -29.5, "note": "By ωB97M-V, with the thermal terms, it lies under a neighbouring minimum, and so is no barrier from that side.", "centre": "Si2", "centre's_charge": 0.23, "centre's_neighbours": [{"atoms": "Si2–Cl5", "group": "Cl, which leaves", "length_ang": 2.141, "bond_order": 0.8, "charge": -0.39, "hydrogen_bonds_accepted": 0}, {"atoms": "Si2–Si1", "group": "SiH₃", "length_ang": 2.348, "bond_order": 0.97, "charge": 0.41, "angle_from_the_leaving_atom": 105}, {"atoms": "Si2–Si3", "group": "SiH₃", "length_ang": 2.345, "bond_order": 0.97, "charge": 0.43, "angle_from_the_leaving_atom": 106}, {"atoms": "Si2–Si4", "group": "SiH₃", "length_ang": 2.344, "bond_order": 0.97, "charge": 0.43, "angle_from_the_leaving_atom": 105}, {"atoms": "Si2–F6", "group": "F", "length_ang": 3.276, "bond_order": 0, "charge": -0.71, "hydrogen_bonds_accepted": 2, "angle_from_the_leaving_atom": 145}], "other_imaginary_modes_counted_as_real_per_cm": ["14i"]}, {"point": "intermediate 1", "what": "an adduct", "molecules": "Si₄H₉ClF⁻ + 2 H₂O", "free_energy_at_25_C_kJ_per_mol": {"ωB97M-V": -40.0, "PBE0-D3(BJ)": -25.8, "r²SCAN-D4": -31.7, "LC-ωPBE-D3(BJ)": -25.1, "CCSD(T)": -33.9, "ωB97M-V in C-PCM": -50.3}, "energy_without_thermal_terms_by_ωB97M-V_kJ_per_mol": -100.1, "centre": "Si2", "centre's_charge": 0.47, "centre's_neighbours": [{"atoms": "Si2–Cl5", "group": "Cl, which leaves", "length_ang": 2.728, "bond_order": 0.24, "charge": -0.71, "hydrogen_bonds_accepted": 0}, {"atoms": "Si2–Si1", "group": "SiH₃", "length_ang": 2.339, "bond_order": 0.97, "charge": 0.4, "angle_from_the_leaving_atom": 79}, {"atoms": "Si2–Si3", "group": "SiH₃", "length_ang": 2.339, "bond_order": 0.97, "charge": 0.39, "angle_from_the_leaving_atom": 79}, {"atoms": "Si2–Si4", "group": "SiH₃", "length_ang": 2.339, "bond_order": 0.97, "charge": 0.39, "angle_from_the_leaving_atom": 79}, {"atoms": "Si2–F6", "group": "F", "length_ang": 1.726, "bond_order": 0.46, "charge": -0.62, "hydrogen_bonds_accepted": 1, "angle_from_the_leaving_atom": 179}], "imaginary_modes_counted_as_real_per_cm": ["10i"]}, {"point": "held point 2", "what": "No clearly lower saddle was found for this part, in which Si2–Cl5 breaks. So B3LYP-D4 held that bond at a series of lengths, and relaxed each structure from its neighbour, starting from an arrangement that the learned potential had searched for. All of that scan lies under a minimum with the bond whole, in another arrangement, so this is that minimum, with the bond held. Any barrier between the two arrangements isn't counted.", "scan's_lengths_ang": [2.73, 2.88], "scan's_B3LYP-D4_energies_above_a_minimum_with_the_bond_whole_kJ_per_mol": [-2.2, -3.7], "free_energy_at_25_C_kJ_per_mol": {"ωB97M-V": -39.5, "PBE0-D3(BJ)": -25.3, "r²SCAN-D4": -31.2, "LC-ωPBE-D3(BJ)": -24.6, "CCSD(T)": -33.3, "ωB97M-V in C-PCM": -49.8}, "energy_without_thermal_terms_by_ωB97M-V_kJ_per_mol": -100.1, "centre": "Si2", "centre's_charge": 0.47, "centre's_neighbours": [{"atoms": "Si2–Cl5", "group": "Cl, which leaves", "length_ang": 2.728, "bond_order": 0.24, "charge": -0.71, "hydrogen_bonds_accepted": 0}, {"atoms": "Si2–Si1", "group": "SiH₃", "length_ang": 2.339, "bond_order": 0.97, "charge": 0.4, "angle_from_the_leaving_atom": 79}, {"atoms": "Si2–Si3", "group": "SiH₃", "length_ang": 2.339, "bond_order": 0.97, "charge": 0.39, "angle_from_the_leaving_atom": 79}, {"atoms": "Si2–Si4", "group": "SiH₃", "length_ang": 2.339, "bond_order": 0.97, "charge": 0.39, "angle_from_the_leaving_atom": 79}, {"atoms": "Si2–F6", "group": "F", "length_ang": 1.726, "bond_order": 0.46, "charge": -0.62, "hydrogen_bonds_accepted": 1, "angle_from_the_leaving_atom": 179}], "other_imaginary_modes_counted_as_real_per_cm": ["10i"]}, {"point": "the products' complex", "molecules": "Si₄H₉F + Cl⁻ + 2 H₂O", "free_energy_at_25_C_kJ_per_mol": {"ωB97M-V": -51.9, "PBE0-D3(BJ)": -39.2, "r²SCAN-D4": -43.5, "LC-ωPBE-D3(BJ)": -39.2, "CCSD(T)": -47.6, "ωB97M-V in C-PCM": -54.0}, "energy_without_thermal_terms_by_ωB97M-V_kJ_per_mol": -108.9, "centre": "Si2", "centre's_charge": 0.52, "centre's_neighbours": [{"atoms": "Si2–Cl5", "group": "Cl, which leaves", "length_ang": 2.967, "bond_order": 0.14, "charge": -0.67, "hydrogen_bonds_accepted": 2}, {"atoms": "Si2–Si1", "group": "SiH₃", "length_ang": 2.348, "bond_order": 0.97, "charge": 0.39}, {"atoms": "Si2–Si3", "group": "SiH₃", "length_ang": 2.348, "bond_order": 0.97, "charge": 0.39}, {"atoms": "Si2–Si4", "group": "SiH₃", "length_ang": 2.347, "bond_order": 0.97, "charge": 0.39}, {"atoms": "Si2–F6", "group": "F", "length_ang": 1.683, "bond_order": 0.53, "charge": -0.62, "hydrogen_bonds_accepted": 0}]}], "barrier": {"at_25_C_kJ_per_mol": {"ωB97M-V": 25.1, "PBE0-D3(BJ)": 31.2, "r²SCAN-D4": 27.7, "LC-ωPBE-D3(BJ)": 30.4, "CCSD(T)": 33.2, "ωB97M-V in C-PCM": 28.5}, "range_over_the_methods_kJ_per_mol": 8.1, "that_range_as_percent_of_ωB97M-V's_barrier": 32, "by_ωB97M-V_it_runs": "from the separate reactants to the reactants' complex", "its_parts_by_ωB97M-V_kJ_per_mol": {"energy_in_a_vacuum": -99.5, "the_continuum": 67.5, "zero_point_energy": 7.9, "thermal_enthalpy": 1.5, "minus_T_times_entropy": 47.8}, "the_same_rise_by_the_structures'_B3LYP-D4_kJ_per_mol": 33.7}, "rates": [{"celsius": 25, "barrier_by_ωB97M-V_kJ_per_mol": 25.1, "log10_of_the_rate_per_second_with_1_mol_per_L_of_etchant": {"ωB97M-V": 8.4, "PBE0-D3(BJ)": 7.3, "r²SCAN-D4": 7.9, "LC-ωPBE-D3(BJ)": 7.5, "CCSD(T)": 7.0, "ωB97M-V in C-PCM": 7.8}}, {"celsius": 80, "barrier_by_ωB97M-V_kJ_per_mol": 34.2, "log10_of_the_rate_per_second_with_1_mol_per_L_of_etchant": {"ωB97M-V": 7.8, "PBE0-D3(BJ)": 6.9, "r²SCAN-D4": 7.4, "LC-ωPBE-D3(BJ)": 7.0, "CCSD(T)": 6.6, "ωB97M-V in C-PCM": 7.3}}], "net_reaction": {"about": "That bond's reaction with the neutral reagent, between separate molecules in the continuum with no explicit water, each at 1 mol/L but for water, which is pure. Against eight measured equilibria, ωB97M-V's net reactions are 28 kJ/mol (109%) too favourable for the four in which HF replaces a borate's OH, and 6 (47%) off on average for the rest. Against the NBS tables (Wagman et al., J. Phys. Chem. Ref. Data 11, Suppl. 2, 1982), ωB97M-V in SMD hydrates a lone HF 14 kJ/mol (43%) too weakly, and a water 4 kJ/mol (16%) too strongly, which by itself makes the side with HF too high.", "smiles": "F + [SiH3][Si]([SiH3])([SiH3])Cl >> Cl + F[Si]([SiH3])([SiH3])[SiH3]", "free_energy_at_25_C_kJ_per_mol": {"ωB97M-V": -9.4, "PBE0-D3(BJ)": -1.6, "r²SCAN-D4": -11.5, "LC-ωPBE-D3(BJ)": -6.6, "CCSD(T)": -6.7, "ωB97M-V in C-PCM": -12.8}, "energy_without_thermal_terms_by_ωB97M-V_kJ_per_mol": -3.2}, "starts_in_the_search": 10019, "doubts": ["Some of these results are doubtful; see the notes after them."], "series": ["Si–Cl, with H or SiH₃ on the centre, in which what changes is the number of SiH₃ groups on the centre", "Si(SiH₃)₃–Cl with each etchant"], "structures_ang": {"the separate cluster": ["Si 0.657 1.879 1.065", "Si -0.379 0.236 -0.254", "Si 1.070 -0.647 -1.876", "Si -1.388 -1.443 1.040", "Cl -1.948 1.209 -1.313", "H -0.328 2.460 2.014", "H 1.196 2.957 0.197", "H 1.770 1.257 1.828", "H 1.616 0.451 -2.715", "H 2.188 -1.349 -1.195", "H 0.336 -1.608 -2.739", "H -2.103 -2.399 0.157", "H -0.334 -2.166 1.799", "H -2.352 -0.836 1.992"], "the reactants' complex": ["Si 0.093 -2.124 0.558", "Si 1.199 -0.293 -0.394", "Si 2.732 0.839 0.969", "Si -0.031 1.065 -1.856", "Cl 2.494 -1.256 -1.890", "F -2.723 0.869 0.992", "O -0.267 0.808 1.389", "O -3.712 -0.371 -1.018", "H -1.373 -2.018 0.348", "H 0.360 -2.183 2.020", "H 0.559 -3.399 -0.050", "H 4.129 0.513 0.577", "H 2.545 2.308 0.840", "H 2.547 0.461 2.395", "H -0.970 0.219 -2.642", "H 0.918 1.705 -2.807", "H -0.806 2.128 -1.172", "H -0.154 0.484 2.294", "H -1.280 0.829 1.230", "H -2.965 -0.690 -1.544", "H -3.296 0.109 -0.239"], "held point 1": ["Si -0.039 2.806 -0.953", "Si -0.217 0.490 -1.294", "Si 1.849 -0.585 -1.024", "Si -2.036 -0.421 -0.130", "Cl -0.708 0.286 -3.368", "F 0.435 -1.144 1.469", "O 0.002 -3.652 1.308", "O 0.648 0.987 2.851", "H -1.318 3.478 -1.305", "H 0.272 3.082 0.475", "H 1.048 3.366 -1.798", "H 2.626 -0.280 -2.262", "H 1.717 -2.058 -0.945", "H 2.623 -0.040 0.116", "H -2.141 0.113 1.248", "H -2.001 -1.904 -0.126", "H -3.264 -0.005 -0.867", "H -0.766 -3.743 0.726", "H 0.161 -2.660 1.362", "H 0.557 0.159 2.287", "H 0.549 1.725 2.232"], "intermediate 1": ["Si -2.314 -0.337 -2.237", "Si -0.702 -0.067 -0.564", "Si -0.169 2.132 0.026", "Si -0.719 -1.643 1.165", "Cl -2.970 0.664 0.763", "F 0.722 -0.532 -1.422", "O 2.405 0.422 2.316", "O 3.163 -0.596 -0.155", "H -2.999 0.944 -2.551", "H -1.681 -0.812 -3.506", "H -3.335 -1.348 -1.860", "H 1.209 2.481 -0.435", "H -0.201 2.342 1.495", "H -1.096 3.103 -0.614", "H -1.916 -2.520 1.080", "H 0.479 -2.533 1.076", "H -0.690 -1.005 2.505", "H 2.374 1.383 2.206", "H 2.681 0.078 1.435", "H 3.432 -1.522 -0.055", "H 2.330 -0.632 -0.668"], "held point 2": ["Si -2.314 -0.337 -2.237", "Si -0.702 -0.067 -0.564", "Si -0.169 2.132 0.026", "Si -0.719 -1.643 1.165", "Cl -2.970 0.664 0.763", "F 0.722 -0.532 -1.422", "O 2.405 0.422 2.316", "O 3.163 -0.596 -0.155", "H -2.999 0.944 -2.551", "H -1.681 -0.812 -3.506", "H -3.335 -1.348 -1.860", "H 1.209 2.481 -0.435", "H -0.201 2.342 1.495", "H -1.096 3.103 -0.614", "H -1.916 -2.520 1.080", "H 0.479 -2.533 1.076", "H -0.690 -1.005 2.505", "H 2.374 1.383 2.206", "H 2.681 0.078 1.435", "H 3.432 -1.522 -0.055", "H 2.330 -0.632 -0.668"], "the products' complex": ["Si 0.064 -1.848 0.723", "Si -1.503 -0.254 0.002", "Si -1.446 0.195 -2.302", "Si -1.677 1.645 1.371", "Cl 1.078 1.155 -0.393", "F -2.979 -1.033 0.221", "O 2.596 1.042 2.388", "O 2.913 -0.746 -2.143", "H 0.856 -1.368 1.884", "H 0.994 -2.248 -0.364", "H -0.659 -3.079 1.161", "H -0.294 -0.463 -2.969", "H -1.403 1.653 -2.583", "H -2.688 -0.340 -2.936", "H -0.639 1.664 2.432", "H -3.006 1.633 2.053", "H -1.596 2.904 0.588", "H 2.272 0.232 2.810", "H 2.119 1.068 1.529", "H 2.334 -0.168 -1.597", "H 2.663 -1.644 -1.878"]}, "notes_on_the_results": {"doubts": ["The highest point of the climb is the reactants' complex, and no saddle, so the barrier is only a rough one."]}, "run_times": ["search by a learned potential (OrbMol-v2) plus a model of solvation, 5 runs (7 to 21 atoms): 19 to 952 s each on 16 vCPUs (AMD EPYC, Intel Xeon).", "convergence of saddles, with the descents to their ends, by B3LYP-D4 in C-PCM water, in PySCF, 2 runs (21 atoms): 452 to 952 s each on 8 vCPUs (AMD EPYC).", "relaxation of the lowest candidates by B3LYP-D4 in C-PCM water, in PySCF, 5 runs (21 atoms): 29 to 844 s each on 8 vCPUs (AMD EPYC).", "vibrations by B3LYP-D4 in C-PCM water, in PySCF, 7 runs (14 to 21 atoms): 146 to 471 s each on 16 vCPUs (AMD EPYC, Intel Xeon).", "def2-TZVPD single points in PySCF, in four functionals in SMD water, and in ωB97M-V also in C-PCM and a vacuum, 10 runs (2 to 21 atoms): 9 to 578 s each on 4 vCPUs (AMD EPYC, Intel Xeon).", "relaxed scan of a bond by B3LYP-D4 in C-PCM water, in PySCF (21 atoms): 76 s on 8 vCPUs (Intel Xeon).", "relaxation of the lowest candidates by B3LYP-D4 in C-PCM water, in PySCF, 5 runs (2 to 14 atoms): 12 to 65 s each on 4 vCPUs (AMD EPYC, Intel Xeon).", "search by a learned potential (OrbMol-v2) plus a model of solvation, 3 runs (2 to 7 atoms): 9 to 398 s each on 4 vCPUs (AMD EPYC).", "vibrations by B3LYP-D4 in C-PCM water, in PySCF, 3 runs (2 to 7 atoms): 7 to 29 s each on 4 vCPUs (AMD EPYC)."]}